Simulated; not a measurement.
{"formula": "PdPtAgBi", "space_group": "F-43m", "property": "Bader charges", "method": {"name": "r²SCAN, with Bader's analysis of the density", "program": "our DFT code", "known_error": "In our tests on over 100 crystals, our DFT code's and VASP's mean charges of an element differed by 0.01 e in the median, and by about 0.3 e at most, in perchlorates, where our DFT code's match a calculation with all the electrons."}, "notes": ["A Bader charge is not an oxidation state: in a salt it's usually smaller, and in an alloy it also counts how the atoms share the space.", "Our own script averages the atoms' charges, and gives any maximum of the density on a bond between two like atoms of a non-metal or metalloid to those atoms.", "Electrons between the atoms, as in an electride, count as an atom's unless the density has a maximum there.", "The values leave out spin–orbit coupling."], "values": {"mean_charges_e": {"Pd": -0.21, "Pt": -0.64, "Ag": 0.15, "Bi": 0.7}, "mean_basin_volumes_Å3": {"Pd": 17.3, "Pt": 20.4, "Ag": 16.2, "Bi": 19.4}}, "structure": {"cell": {"a": 6.643}, "sites": [["Pd", "4a", 0, 0, 0], ["Pt", "4b", 0.5, 0.5, 0.5], ["Ag", "4c", 0.25, 0.25, 0.25], ["Bi", "4d", 0.75, 0.75, 0.75]], "relaxed_in": "r²SCAN", "starting_structure": "a calculated one from the Alexandria database"}, "ground_state": {"method": "r²SCAN", "program": "our DFT code", "energy_above_hull_meV_per_atom": 86, "magnetic_order": "none"}, "run_times": {"this_property": ["Our DFT code, r²SCAN single point with Bader charges (4 atoms, 14×14×14 k-mesh): 19 s on 4 vCPUs (Intel Xeon)."]}}